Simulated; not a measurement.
{"formula": "InGaTeSe", "space_group": "P3m1", "property": "Raman spectrum", "method": {"name": "harmonic modes at Γ, from force constants by displacements in r²SCAN+rVV10, and Born charges and Raman tensors by perturbation theory in r²SCAN, with Placzek's formula for a powder's areas at 532 nm and 300 K, off resonance", "program": "The DFT code, with our own scripts for the modes, their symmetries and their areas", "known_error": "In our tests on 40 insulators, half of 110 measured Raman lines were met within 1.4%, and nine in ten within 7%."}, "notes": ["Strongest means of largest area. Widths aren't calculated, and a narrow line may stand taller.", "Only a few kinds of bond are examined in naming a mode's motion, so it may also stretch others.", "Polar modes are given at their transverse frequencies, with only the Raman area that is scattered within about 15 cm⁻¹ of those. Their longitudinal and oblique waves scatter at other frequencies, and are left out of the lines, the total and the shares.", "Stability away from Γ wasn't calculated.", "The values leave out spin–orbit coupling."], "caution": "Some of these results are doubtful; see the notes after them.", "structure": {"cell": {"a": 4.052, "c": 8.402}, "sites": [["In", "1a", 0, 0, 0], ["Ga", "1a", 0, 0, 0.3099], ["Te", "1b", "1/3", "2/3", 0.8202], ["Se", "1c", "2/3", "1/3", 0.4328]], "relaxed_in": "r²SCAN+rVV10", "starting_structure": "a calculated one from the Alexandria database"}, "values": {"lines_allowed_by_symmetry": 6, "strongest_line_cm-1": null, "strongest_line_percent_of_area": null, "strongest_line_efficiency_1e-9_per_cm_per_sr": null, "total_efficiency_1e-9_per_cm_per_sr": null, "lines": [{"frequency_cm-1": 44, "symmetry": "E", "area_percent_of_strongest": null, "kinetic_energy_and_motion": "Ga 31%, Se 31%, Te 19%"}, {"frequency_cm-1": 108, "symmetry": "A1", "area_percent_of_strongest": null, "kinetic_energy_and_motion": "Se 50%, Te 36%"}, {"frequency_cm-1": 152, "symmetry": "E", "area_percent_of_strongest": null, "kinetic_energy_and_motion": "In 51%, Te 48%"}, {"frequency_cm-1": 174, "symmetry": "E", "area_percent_of_strongest": null, "kinetic_energy_and_motion": "Ga 51%, Se 49%; stretches Ga–Se"}, {"frequency_cm-1": 185, "symmetry": "A1", "area_percent_of_strongest": null, "kinetic_energy_and_motion": "In 41%, Te 28%, Se 19%"}, {"frequency_cm-1": 252, "symmetry": "A1", "area_percent_of_strongest": null, "kinetic_energy_and_motion": "Ga 59%, In 26%"}], "optical_modes_by_where_symmetry_allows_them": {"Raman and infrared": "3A1 + 3E"}, "mean_electronic_permittivity": 9.28}, "ground_state": {"method": "r²SCAN+rVV10", "program": "dft", "energy_above_hull_meV_per_atom": 97, "magnetic_order": "none"}, "notes_on_the_results": {"notes": ["In r²SCAN+rVV10 the least direct gap is only 0.38 eV, under our limit of 0.7 eV, below which a response of third order depends strongly on the gap, and may not be converged. So the lines' areas are unsettled, and nothing that rests on them counts as a value.", "Its lines under 50 cm⁻¹ aren't counted among the strongest, in the shares or in the efficiencies. They lie close to the laser's own line, and their areas go nearly as the inverse square of an unsure frequency. As calculated, and in percent of the strongest line above 50 cm⁻¹, the area is 14 at 44 cm⁻¹.", "By the unsettled areas, the line of largest area above 50 cm⁻¹, at 108 cm⁻¹ and of symmetry A1, has an efficiency of 76416 × 10⁻⁹ per cm and steradian, and 76% of the area of all the transverse lines above 50 cm⁻¹. Together, they have 100525 × 10⁻⁹ per cm and steradian.", "In the vibration at 108 cm⁻¹, with the largest move of an atom taken as 0.1 Å, the first-order changes of length include +0.02 Å for Ga–Se (2.56 Å long), +0.07 Å for In–Ga (2.60 Å long) and +0.02 Å for In–Te (2.78 Å long).", "With a least direct gap of only 0.38 eV in r²SCAN+rVV10, the Raman strengths are rough, and in our test a gap of 1.2 eV gave ZnO the wrong strongest line. They grow fast as a gap narrows, so any error in the gap shows in them, and a laser of 2.33 eV that is near the real gap, or above it, gives other strengths, by resonance.", "The remaining notes are on the crystal's structure and ground state.", "In r²SCAN+rVV10, a gap as narrow as this crystal's is often half the real one, or less."]}, "run_times": {"this_property": ["r²SCAN+rVV10 finite-difference Γ-point phonons with their ground state (4 atoms, 405 k-points): 38 s on 16 vCPUs (Intel Xeon).", "r²SCAN DFPT permittivity and Born charges with their ground state (4 atoms, 405 k-points, 700-point k-mesh for the density and further k-points of its own for the field's response): 45 s on 16 vCPUs (Intel Xeon).", "r²SCAN DFPT Raman tensors and χ⁽²⁾ with their ground state (4 atoms, 108 k-points, 1,352-point k-mesh for the density and further k-points of its own for the field's response): 4.4 min on 16 vCPUs (Intel Xeon).", "Together these used 93 vCPU-minutes."]}}